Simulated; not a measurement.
{"formula": "BaAg2GeSe2S2", "space_group": "C2", "property": "Seebeck coefficient against doping and temperature", "of": {"carriers": "holes"}, "method": {"name": "Boltzmann equation at a constant relaxation time, on HSE06's bands with spin–orbit coupling, as our own script fitted them to its levels and r²SCAN's", "program": "The DFT code and BoltzTraP2 26.3.1", "known_error": "In our tests on 16 doped crystals with gaps under 1 eV in r²SCAN, it missed 66 measured coefficients by 20 μV/K in the median, and nine in ten by under 70."}, "notes": ["BoltzTraP2 interpolated the bands from 272 k-points that symmetry leaves distinct, and misses further points near the edges by about 1 meV.", "Each mass is that of one parabolic band with as many holes and the same conductivity or Seebeck coefficient.", "The values without an axis are for grains of all orientations side by side. In so low a symmetry the axes are the conductivity's principal ones, which are found anew at each doping and temperature.", "While one sign of carrier conducts, the coefficient depends on how the relaxation time changes with energy, and not on its length. The second set of values has scattering in proportion to the density of states, which in doped crystals missed measurements by more, nearly always falling short, and sometimes had the wrong sign.", "The highest power factor is sought among the dopings of 10¹⁷ to 10²¹ per cm³ that give the coefficient the carriers' own sign, and leave the Fermi level within 0.5 eV of the gap.", "Doping only moves the Fermi level in the static crystal's bands, which is crude at 10²¹ per cm³. Phonon drag and polarons are left out, and whether the crystal can be so doped or so heated isn't calculated.", "The remaining notes are on the crystal's structure and ground state.", "r²SCAN+rVV10 puts Cu's and Ag's filled d levels too high, so such a compound's gap is typically 0.6 to 1.1 eV too narrow, and can close."], "caution": "Some of these results are doubtful; see the notes after them.", "values": {"net_doping_per_cm3": [1e+18, 1e+19, 1e+20, 1e+21], "seebeck_coefficient_microvolt_per_K": {"300 K": [382, 194, 60, null], "600 K": [474, 279, 112, null], "900 K": [529, 333, 154, null]}, "seebeck_coefficient_with_scattering_by_density_of_states_microvolt_per_K": {"300 K": [331, 150, 34, null], "600 K": [421, 228, 70, null], "900 K": [472, 277, 101, null]}, "seebeck_coefficient_by_axis_microvolt_per_K": {"best conducting": {"300 K": [382, 194, 60, null], "600 K": [475, 280, 113, null], "900 K": [531, 335, 156, null]}, "second": {"300 K": [383, 194, 60, null], "600 K": [474, 280, 112, null], "900 K": [530, 334, 154, null]}, "third": {"300 K": [381, 192, 59, null], "600 K": [472, 277, 109, null], "900 K": [526, 330, 150, null]}}, "conductivity_over_relaxation_time_1e18_per_ohm_m_s": {"300 K": [0.068, 0.68, 6.2, null], "600 K": [0.065, 0.64, 6.0, null], "900 K": [0.062, 0.61, 5.8, null]}, "conductivity_over_relaxation_time_by_axis_1e18_per_ohm_m_s": {"best conducting": {"300 K": [0.084, 0.83, 7.6, null], "600 K": [0.08, 0.79, 7.4, null], "900 K": [0.076, 0.75, 7.1, null]}, "second": {"300 K": [0.082, 0.81, 7.5, null], "600 K": [0.078, 0.77, 7.3, null], "900 K": [0.074, 0.73, 6.9, null]}, "third": {"300 K": [0.04, 0.39, 3.5, null], "600 K": [0.037, 0.37, 3.4, null], "900 K": [0.035, 0.35, 3.2, null]}}, "undoped_seebeck_coefficient_microvolt_per_K": {"600 K": -155, "900 K": -92}, "undoped_seebeck_coefficient_with_scattering_by_density_of_states_microvolt_per_K": {"600 K": -100, "900 K": 25}, "undoped_seebeck_coefficient_by_axis_microvolt_per_K": {"best conducting": {"600 K": -158, "900 K": -88}, "second": {"600 K": -3, "900 K": 20}, "third": {"600 K": -374, "900 K": -266}}, "undoped_conductivity_over_relaxation_time_1e18_per_ohm_m_s": {"600 K": 1e-05, "900 K": 0.0013}, "undoped_conductivity_over_relaxation_time_by_axis_1e18_per_ohm_m_s": {"best conducting": {"600 K": 1.3e-05, "900 K": 0.0016}, "second": {"600 K": 1.1e-05, "900 K": 0.0014}, "third": {"600 K": 7.4e-06, "900 K": 0.00095}}, "undoped_carriers_of_each_sign_per_cm3": {"600 K": 73000000000000.0, "900 K": 1e+16}, "fermi_level_below_the_valence_band_top_eV": {"300 K": [-0.05, 0.02, 0.17, null], "600 K": [-0.16, -0.03, 0.16, null], "900 K": [-0.28, -0.1, 0.13, null]}, "conductivity_mass_in_electron_masses": {"300 K": [0.41, 0.42, 0.45, null], "600 K": [0.43, 0.44, 0.47, null], "900 K": [0.46, 0.46, 0.49, null]}, "seebeck_mass_in_electron_masses": {"300 K": [0.42, 0.42, 0.44, null], "600 K": [0.43, 0.43, 0.44, null], "900 K": [0.44, 0.44, 0.46, null]}, "highest_power_factor_over_relaxation_time_1e10_W_per_m_K2_s": {"300 K": 2.8, "600 K": 7.7, "900 K": 14}, "doping_at_that_power_factor_per_cm3": {"300 K": 3e+19, "600 K": 7e+19, "900 K": 1e+20}, "seebeck_coefficient_at_that_power_factor_microvolt_per_K": {"300 K": 129, "600 K": 135, "900 K": 134}, "gap_of_these_bands_eV": 1.29}, "structure": {"cell": {"a": 10.664, "b": 6.895, "c": 7.103, "beta": 130.57}, "sites": [["Ag", "4c", 0.1914, 0, 0.6772], ["Ba", "2a", 0, 0.9782, 0], ["Ge", "2b", 0, 0.5046, 0.5], ["Se", "4c", 0.1553, 0.3035, 0.8532], ["S", "4c", 0.1634, 0.6864, 0.4805]], "relaxed_in": "r²SCAN+rVV10", "starting_structure": "a calculated one from the Open Quantum Materials Database"}, "ground_state": {"method": "r²SCAN+rVV10", "program": "dft", "energy_above_hull_meV_per_atom": 4, "magnetic_order": "none"}, "notes_on_the_results": {"notes": ["The bands are r²SCAN's, corrected by a fit to HSE06's own levels at 40 k-points. Near the edges the fit misses a point that is left out of it by about 1 meV, on average.", "The bands have a gap of 1.29 eV, against a gap of 0.77 eV in r²SCAN with spin–orbit coupling.", "Within 0.3 eV of their top, the valence bands have maxima at the zone-boundary point k = (1, 0, 0) (one valley). Here k is in the reciprocal axes of the conventional cell. Valleys with a barrier of under 15 meV between them count as one.", "The undoped values hang on the gap, and the coefficient above all on the assumption that electrons and holes have the same relaxation time. At 900 K the two sets disagree even in its sign, so the bands alone don't settle it. At 600 and 900 K they hold only for a perfect crystal, since a real one's defects can outnumber so few carriers. At 600 K the coefficient can be tens of μV/K off, since the sums count no state over 18 kT from the Fermi level. At 300 K the gap is too wide for the sums to give them.", "A null Seebeck coefficient at one doping is where the Fermi level would lie over 0.5 eV beyond the gap, which wasn't calculated."]}, "run_times": {"this_property": ["r²SCAN single point, 2 runs (8 atoms): 13 s (60 k-points) and 30 s (192 k-points) on 4 vCPUs (AMD EPYC).", "r²SCAN single point with band energies (8 atoms, 5×5×5 k-mesh, bands at 164 k-points): 19 s on 16 vCPUs (AMD EPYC).", "r²SCAN single point with band energies (8 atoms, 5×5×5 k-mesh, bands at 10 k-points): 20 s on 4 vCPUs (AMD EPYC).", "r²SCAN+SOC single point with band energies, 8 runs (8 atoms, 100 k-points): from 17 s (bands at 20 k-points) to 27 s (bands at 5 k-points) on 16 vCPUs, summing to 3.0 min.", "Gaussian-process model of a hybrid's correction to the bands, 3 runs: 1 s each on 4 vCPUs (AMD EPYC), summing to 3 s.", "HSE06+SOC single point with band energies, 2 runs (8 atoms, 3×3×3 k-mesh, light settings): 2.7 min (bands at 12 k-points) and 5.7 min (bands at 18 k-points) on 16 vCPUs (Intel Xeon).", "BoltzTraP2, band interpolation and Boltzmann transport (8 atoms, 6 bands, 272 irreducible k-points): 15 s on 4 vCPUs (AMD EPYC).", "BoltzTraP2, band interpolation and search for valleys (8 atoms, 6 bands, 272 irreducible k-points): 13 s on 4 vCPUs (AMD EPYC).", "Together these used 3.2 vCPU-hours."]}}